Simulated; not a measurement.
{"formula": "FeBO3", "space_group": "Pnma", "property": "magnetic ground state among collinear orders", "method": {"name": "r²SCAN+U (U = 2.5 eV on Fe)", "program": "dft", "known_error": "On oxides and halides with a U in our tests, it told rightly whether a magnet has a net moment or is an antiferromagnet in 158 of 184, missed measured ordered moments by 0.3 μB on average, and gave an order to 10 of 11 that really have none. Its competing phases and elements may have used any of our builds. Put on one zero, their energies agreed within 0.13 meV per atom in nine of ten, but about one magnetic run in fifty ended in another state."}, "notes": ["The moments are spins alone, and a site's is that within a sphere whose radius is about 0.4 of its atom's shortest bond.", "In our tests on oxides, the gap in r²SCAN with a U missed measured ones by 0.5 eV on average, and was about as often too wide as too narrow."], "caution": "Some of these results are doubtful; see the notes after them.", "structure": {"cell": {"a": 5.654, "b": 7.479, "c": 4.39}, "sites": [["Fe", "4a", 0, 0, 0], ["B", "4c", 0.1303, 0.25, 0.4954], ["O", "4c", 0.0373, 0.25, 0.2081], ["O", "8d", 0.1854, 0.0926, 0.6444]], "relaxed_in": "r²SCAN+U (U = 2.5 eV on Fe)", "starting_structure": "a calculated one from the Open Quantum Materials Database"}, "values": {"magnetic_order": "antiferromagnetic", "kind_of_order_is_decided_in_this_method": true, "net_moment_μB_per_formula_unit": 0.0, "site_moments_μB": {"Fe": [4.02, -4.02]}, "list_of_orders": [{"order": "the ground state's order (spins opposed in all of the Fe–Fe pairs at 3.59 Å, all at 3.75 Å and none at 4.40 Å)", "energy_meV_per_magnetic_atom": -113}, {"order": "spins opposed in all of the Fe–Fe pairs at 3.59 Å, half at 3.75 Å and none at 4.40 Å", "energy_meV_per_magnetic_atom": -97}, {"order": "spins opposed in half of the Fe–Fe pairs at 3.59 Å, all at 3.75 Å and none at 4.40 Å", "energy_meV_per_magnetic_atom": -80}, {"order": "spins opposed in all of the Fe–Fe pairs at 3.59 Å, none at 3.75 Å and none at 4.40 Å", "energy_meV_per_magnetic_atom": -80}, {"order": "parallel spins", "energy_meV_per_magnetic_atom": 0}]}, "ground_state": {"method": "r²SCAN+U", "program": "dft", "energy_above_hull_meV_per_atom": 38}, "notes_on_the_results": {"notes": ["By their coarse meshes of k-points, the list's energies can be several meV off.", "The crystal lies 38 meV per atom above another structure of this formula, a measured one (COD 1511131) in space group R-3c.", "Spins are opposed in all of the Fe–Fe pairs at 3.58 Å and in all at 3.74 Å. The spins form alternating (110) layers, 2.3 Å apart.", "This is the lowest state found from 18 collinear starts. The list's distances and energies, per Fe, are from rougher runs with fewer k-points, on the structure relaxed from parallel spins. With the two compared states relaxed and with the full k-points, this state lies 116 meV per Fe below parallel spins. The list leaves out further states, from −75 up."]}}